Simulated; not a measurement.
{"formula": "MnSi2", "space_group": "P4/mmm", "property": "altermagnetism and spin splitting", "method": {"name": "r²SCAN", "program": "dft", "known_error": "Its classing of a given order agreed with a second analysis for all 137 antiferromagnets in our tests, so it is as sure as the calculated order and structure."}, "notes": ["The remaining notes are on the crystal's structure and ground state.", "r²SCAN can give a metal moments that are too large, or that the real one lacks, and can choose the wrong order."], "values": {"is_altermagnet": false, "largest_spin_moment_within_a_sphere_μB": 0.78}, "structure": {"cell": {"a": 2.738, "c": 5.118}, "sites": [["Mn", "1a", 0, 0, 0], ["Si", "2h", 0.5, 0.5, 0.2701]], "relaxed_in": "r²SCAN", "starting_structure": "a calculated one from the Alexandria database"}, "ground_state": {"method": "r²SCAN", "program": "dft", "energy_above_hull_meV_per_atom": 44, "magnetic_order": "antiferromagnetic"}, "notes_on_the_results": {"notes": ["In the calculated order, spins are parallel out to 3.87 Å, and opposed in all of the Mn–Mn pairs at 5.12 Å and in none at 5.48 Å. The real crystal's pattern can be another.", "It isn't an altermagnet, since a translation takes one spin's atoms to the other's, which makes the two spins' bands the same at every k-point. None of the orders that were searched is one."]}}